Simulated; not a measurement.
{"series": "Capture at the levels of O_C in 4H-SiC", "what_changes": "the charge", "about": "These values are gathered from the members' own records, and the series may have further members that aren't given here. A pair of members is compared in the methods that have both. The methods disagree on it if two put it in opposite orders, each by more than any stated margin, and it's otherwise too close to tell if one is within that margin. Signs are counted likewise. A percentage is null where the mean size is within the margin. Agreement between methods doesn't show that they're right.", "quantities": [{"quantity": "the level above the valence band, in eV", "methods_and_checks": ["DFT, in supercells of 120 to 224 sites, with the screened hybrid HSE06, r²SCAN with 1/ε∞ of exact exchange (DD-r²SCAN), the middle-range hybrid HISS and plain r²SCAN. Each has its own band edges and its own curves, along the line between the two charges' minima. A small v is a vacancy. HSE06's levels passed their lab check, missing 55 measured ones, mostly in Si, Ge and GaN, by 0.13 eV on average (10% of the gap), while HISS's and r²SCAN's failed it. HSE06's differences within a host missed by 0.14 eV, nearly their own mean size, its only three in oxides were about 0.4 eV too shallow, and no gate oxide or silicon nitride was checked."], "members": [{"member": "(+2/+1)", "note": "It lies on the hexagonal site of C. Its own record has further notes.", "HSE06": 2.13, "DD-r²SCAN": 2.22, "HISS": 2.45, "r²SCAN": 1.71}, {"member": "(+1/0)", "note": "It lies on the quasi-cubic site of C. Its own record has further notes.", "HSE06": 2.3, "DD-r²SCAN": 2.48, "HISS": 2.68, "r²SCAN": 1.95}], "agreement": {"margin": 0.03, "all methods": {"on_each_member's_sign": {"disagree": 0}, "on_each_pair's_order": {"disagree": 0}}, "DD-r²SCAN against HSE06": {"on_each_member's_sign": {"disagree": 0}, "on_each_pair's_order": {"disagree": 0}, "mean_difference": 0.135, "mean_absolute_difference_as_percent_of_the_mean_size": 6.1, "mean_absolute_difference_in_changes_between_members_as_percent_of_their_mean_size": 52.9}, "HISS against HSE06": {"on_each_member's_sign": {"disagree": 0}, "on_each_pair's_order": {"disagree": 0}, "mean_difference": 0.35, "mean_absolute_difference_as_percent_of_the_mean_size": 15.8, "mean_absolute_difference_in_changes_between_members_as_percent_of_their_mean_size": 35.3}, "r²SCAN against HSE06": {"on_each_member's_sign": {"disagree": 0}, "on_each_pair's_order": {"disagree": 0}, "mean_difference": -0.385, "mean_absolute_difference_as_percent_of_the_mean_size": 17.4, "mean_absolute_difference_in_changes_between_members_as_percent_of_their_mean_size": 41.2}}}, {"quantity": "the mean of the two charges' relaxation energies, in eV", "methods_and_checks": ["DFT, in supercells of 120 to 224 sites, with the screened hybrid HSE06, r²SCAN with 1/ε∞ of exact exchange (DD-r²SCAN), the middle-range hybrid HISS and plain r²SCAN. Each has its own band edges and its own curves, along the line between the two charges' minima. A small v is a vacancy. These missed their lab check: 20 in HSE06, mostly in GaN, were too large by 0.17 eV on average (53% of their mean), as an offset and not a factor, though changes within a host were good to 28%."], "members": [{"member": "(+2/+1)", "note": "It lies on the hexagonal site of C. Its own record has further notes.", "HSE06": 0.55, "DD-r²SCAN": 0.66, "HISS": 0.73, "r²SCAN": 0.53}, {"member": "(+1/0)", "note": "It lies on the quasi-cubic site of C. Its own record has further notes.", "HSE06": 0.96, "DD-r²SCAN": 1.01, "HISS": 1.13, "r²SCAN": 0.88}], "agreement": {"margin": 0.03, "all methods": {"on_each_member's_sign": {"disagree": 0}, "on_each_pair's_order": {"disagree": 0}}, "DD-r²SCAN against HSE06": {"on_each_member's_sign": {"disagree": 0}, "on_each_pair's_order": {"disagree": 0}, "mean_difference": 0.08, "mean_absolute_difference_as_percent_of_the_mean_size": 10.6, "mean_absolute_difference_in_changes_between_members_as_percent_of_their_mean_size": 14.6}, "HISS against HSE06": {"on_each_member's_sign": {"disagree": 0}, "on_each_pair's_order": {"disagree": 0}, "mean_difference": 0.175, "mean_absolute_difference_as_percent_of_the_mean_size": 23.2}, "r²SCAN against HSE06": {"on_each_member's_sign": {"disagree": 0}, "on_each_pair's_order": {"disagree": 0}, "mean_difference": -0.05, "mean_absolute_difference_as_percent_of_the_mean_size": 6.6, "mean_absolute_difference_in_changes_between_members_as_percent_of_their_mean_size": 14.6}}}, {"quantity": "the classical barrier to capturing a hole, in eV, where the level is in the gap and the curves give one under 2.5", "methods_and_checks": ["DFT, in supercells of 120 to 224 sites, with the screened hybrid HSE06, r²SCAN with 1/ε∞ of exact exchange (DD-r²SCAN), the middle-range hybrid HISS and plain r²SCAN. Each has its own band edges and its own curves, along the line between the two charges' minima. A small v is a vacancy. These missed their lab check: half of 16 in HSE06 were 0.12 to 2.3 eV where the measured activation energy is under 0.09, so a high one doesn't show that the real capture is slow."], "members": [{"member": "(+2/+1)", "note": "It lies on the hexagonal site of C. Its own record has further notes."}, {"member": "(+1/0)", "note": "It lies on the quasi-cubic site of C. Its own record has further notes. r²SCAN's rests on an extended curve.", "r²SCAN": 0.08}]}]}